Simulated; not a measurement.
{"formula": "ZrTiS4", "space_group": "C2/m", "property": "relaxed structure and formation energy", "method": {"name": "r²SCAN+rVV10", "program": "dft", "known_error": "On layered crystals in our tests, it missed measured formation enthalpies by 0.08 eV per atom and volumes by 1.9% on average. Its competing phases and elements may have used any of our builds. Put on one zero, their energies agreed within 0.13 meV per atom in nine of ten, but about one magnetic run in fifty ended in another state."}, "notes": ["A learned potential took the relaxation's first steps, and DFT finished it. No distortion of lower symmetry was looked for, except any that an order of spins or orbitals brings, so the crystal may be unstable against one.", "The hull is built from a list of measured and predicted phases of these elements, in the same method. Most of those were relaxed by a learned potential and then loosely by DFT, which in a few left the potential's cell as it was.", "In our tests the cohesive energies of 22 transition metals missed by 0.4 eV per atom on average, and a compound carries its elements' errors in proportion.", "A label such as S1 counts that element's sites, in the structure's order.", "The formation energy is relative to ω-Zr (lower in r²SCAN+rVV10 than its usual form), ω-Ti (lower in r²SCAN+rVV10 than its usual form) and orthorhombic S₈."], "caution": "Some of these results are doubtful; see the notes after them.", "structure": {"cell": {"a": 13.111, "b": 3.549, "c": 6.15, "beta": 117.79}, "sites": [["Zr", "2a", 0, 0, 0], ["Ti", "2d", 0, 0.5, 0.5], ["S", "4i", 0.121, 0, 0.7741], ["S", "4i", 0.3758, 0, 0.6961]], "relaxed_in": "r²SCAN+rVV10", "before_relaxation": {"source": "a calculated one from the Alexandria database", "space_group": "C2/m", "cell": {"a": 14.239, "b": 3.561, "c": 6.168, "beta": 115.46}, "sites": [["Zr", "2a", 0, 0, 0], ["Ti", "2d", 0, 0.5, 0.5], ["S", "4i", 0.1099, 0, 0.7622], ["S", "4i", 0.3865, 0, 0.7064]]}}, "values": {"formation_energy_eV_per_atom": -1.632, "energy_above_hull_meV_per_atom": 24, "cohesive_energy_eV_per_atom": 5.5, "band_gap_eV": 0.57, "gap_is_direct": false, "least_direct_gap_eV": 0.59, "density_g_per_cm3": 3.51, "volume_Å3_per_atom": 21.1, "magnetic_order": "none", "dimensions_of_bonding": 2, "is_polar": false, "nearest_neighbours_Å": {"Ti–S": 2.44, "Zr–S": 2.54}, "neighbours": {"Zr": "6 S (4 at 2.54 and 2 at 2.55 Å) [ZrS₆ octahedron]", "Ti": "6 S (2 at 2.44 and 4 at 2.45 Å) [TiS₆ octahedron]", "S1": "2 Ti at 2.45 Å and 1 Zr at 2.55 Å", "S2": "1 Ti at 2.44 Å and 2 Zr at 2.54 Å"}, "shortest_distances_of_other_pairs_Å": {"Zr–Zr": 3.55, "Ti–Ti": 3.55, "Zr–Ti": 3.55}, "lowest_mixture_of_other_formulas": [{"formula": "TiS2", "space_group": "P-3m1", "share_of_atoms": 0.5, "formation_energy_eV_per_atom": -1.515, "structure_is_from": "the Materials Project"}, {"formula": "ZrS2", "space_group": "P-3m1", "share_of_atoms": 0.5, "formation_energy_eV_per_atom": -1.796, "structure_is_from": "the Materials Project"}], "energy_above_that_mixture_meV_per_atom": 24}, "notes_on_the_results": {"notes": ["With a gap as narrow as this crystal's, r²SCAN+rVV10 can put the wrong valley lowest, as it does in Ge.", "Through its 6 S, Zr shares edges with 2 Zr and 4 Ti. Through its 6 S, Ti shares edges with 4 Zr and 2 Ti.", "The strongest bonds, judged by their lengths, form layers, and the shortest contact between those is S–S at 3.53 Å.", "Another structure of this formula, one built by analogy in space group P2/m, lies 1 meV per atom below the crystal, which counts as a tie, and has nearly the same volume.", "No moments survive from a start with parallel spins.", "The band gap is indirect, from a point near k = (0, 0.08, 0) to the zone-boundary point k = (0.5, 0.5, −0.5). The least direct gap lies at Γ. Here k is in the reciprocal axes of the conventional cell.", "At its size, the gap in r²SCAN+rVV10 is typically 20 to 40% too narrow, by our tests, and can be under half the real one."]}, "run_times": {"relaxation_and_ground_state": ["The learned potential PET-MAD, first guess at the structure, which DFT may not use (6 atoms): 11 s on 4 vCPUs (Intel Xeon).", "r²SCAN+rVV10 single point, 2 runs (6 atoms): 12 s (384 k-points) and 13 s (64 k-points, spin-polarised) on 4 vCPUs (AMD EPYC).", "r²SCAN+rVV10 relaxation, 2 runs (6 atoms): 8 s (288 k-points, 4 steps) and 12 s (135 k-points, 7 steps) on 16 vCPUs (AMD EPYC).", "r²SCAN+rVV10 single point with band energies (6 atoms, 200 k-points, bands at 285 k-points): 7 s on 16 vCPUs (AMD EPYC).", "r²SCAN+rVV10 single point with band energies (6 atoms, 200 k-points, bands at 61 k-points): 10 s on 4 vCPUs (AMD EPYC).", "Together these used 10 vCPU-minutes."]}}